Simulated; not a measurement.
{"formula": "Ag5Bi2F12", "space_group": "C2/m", "property": "band gap and magnetic moments under pressure", "method": {"name": "r²SCAN, from cells of slightly less and more volume with the shape and atoms relaxed, at 0 K", "program": "dft", "known_error": "In our tests of r²SCAN on nine mostly stiff crystals without moments, the gap's dE/d ln V was on average 1.0 eV from the measured one and its dE/dP 7 meV per GPa, though a soft crystal's error per GPa can be many times that, and those tests say nothing of a magnet's slopes."}, "notes": ["The slopes leave out spin–orbit coupling, which can change them.", "The remaining notes are on the crystal's structure and ground state.", "r²SCAN can choose the wrong magnetic order, or give one to a crystal that really has none."], "caution": "Some of these results are doubtful; see the notes after them.", "structure": {"cell": {"a": 7.981, "b": 7.58, "c": 9.079, "beta": 95.97}, "sites": [["Ag", "2a", 0, 0, 0], ["Ag", "4i", 0.3126, 0, 0.1668], ["Ag", "4i", 0.3135, 0, 0.8475], ["Bi", "4h", 0, 0.2416, 0.5], ["F", "4i", -0.0847, 0, 0.3635], ["F", "4i", 0.4566, 0, 0.6419], ["F", "8j", 0.1052, 0.2209, -0.1067], ["F", "8j", 0.2692, 0.3125, 0.6388]], "relaxed_in": "r²SCAN", "starting_structure": "a calculated one from the Alexandria database"}, "values": {"gap_slope_with_pressure_meV_per_GPa": null, "gap_slope_with_log_volume_eV": null, "least_direct_gap_slope_with_log_volume_eV": 1.14, "log_moment_slope_with_log_volume": 0.01, "hydrostatic_bulk_modulus_GPa": 56.1}, "ground_state": {"method": "r²SCAN", "program": "dft", "energy_above_hull_meV_per_atom": 78, "band_gap_eV": 0.45, "band_gap_with_spin_orbit_eV": 0.42, "magnetic_order": "ferromagnetic", "kind_of_order_is_decided_in_this_method": false}, "notes_on_the_results": {"notes": ["With 2% less and more volume (steps of 0.02 in ln V), and the shape and atoms relaxed, in the same magnetic order, the pressure changes by +1.23 and −1.02 GPa, which is a bulk modulus of 56.1 GPa. Each 1% of volume changes a by 0.27%, b by 0.13% and c by 0.55%, and the angles too.", "The r²SCAN gap changes by −31 meV when squeezed and by +19 meV when stretched. Those make no single slope, as the top of the valence bands moves to another k-point when stretched. The squeezed side alone gives a dE/d ln V of 1.54 eV and the stretched side 0.94, and neither counts as a result.", "The least direct gap changes by −23 meV when squeezed and by +23 meV when stretched, so its dE/d ln V is 1.14 eV and its dE/dP is −20.3 meV per GPa.", "The integral of the spin density's size, which is 0.06 μB per atom, changes by −0.01% when squeezed and by +0.01% when stretched, so d ln m/d ln V is 0.01. The net moment doesn't change.", "Its elastic constants didn't settle whether the structure is mechanically stable, and these results are for it with its symmetry kept.", "The remaining notes are on the crystal's structure and ground state.", "The crystal's relaxation moved far from the starting structure.", "The magnetic order is undecided, since the lowest states are too close to rank with confidence.", "The gap depends on the order: in r²SCAN and on the same k-points, another state, with opposed spins and no net moment, has a gap that is 0.06 eV wider.", "Without a U, the gap in r²SCAN of a compound with moments on an open d shell can be several times too narrow."]}, "run_times": {"this_property": ["r²SCAN relaxation in a fixed cell, 9 runs (19 atoms, 147 k-points, spin-polarised): from 27 s to 59 s (both of those: 5 steps) on 16 vCPUs (AMD EPYC), summing to 7.2 min.", "r²SCAN single point with band energies, 3 runs (19 atoms, 147 k-points, bands at 39 k-points, spin-polarised): 20 to 24 s each on 16 vCPUs (AMD EPYC), summing to 64 s.", "Together these used 2.2 vCPU-hours."]}}